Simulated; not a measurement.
{"formula": "C3H12Li2N6O7S", "space_group": "C2/c", "property": "surface energy and band edges", "of": {"face": "(0 0 1)", "termination": "half a plane of H, with half a plane of H at 0.16 Å, HON at 0.77 Å, H at 0.94 Å, N at 1.02 Å, Li at 1.31 Å, H2O at 1.46 Å, C3O3N2S at 1.88 Å, H2O at 2.30 Å, Li at 2.45 Å, N at 2.74 Å, H at 2.83 Å, HON at 3.00 Å and 2 H at 3.57 Å beneath it as cut"}, "method": {"name": "r²SCAN+rVV10 on a slab, with HSE06 for the band edges that are marked so", "program": "dft", "known_error": "In our tests on ten faces, ionisation energies were on average 0.4 eV off in HSE06 and 0.8 in r²SCAN, and up to 1.1 and 1.7 too low (MgO), and seven faces' affinities 0.3 and 0.4 eV off on average, and up to 0.9 and 1.2; the surface energy is untested."}, "notes": ["Layers, chains or molecules can stay where the learned potential left them, with forces under the limit, so the outer atoms' moves are unsure.", "The cut isn't flat, but goes round some atoms.", "The slab is bare and stoichiometric. A learned potential (PET-OMat) chose its cut and starting positions, from which r²SCAN+rVV10 relaxed it, with its middle held. A reconstruction may have been missed.", "The remaining notes are on the crystal's structure and ground state.", "The gap in r²SCAN+rVV10 is typically 20 to 30% too narrow, by our tests."], "values": {"surface_energy_J_per_m2": 0.27, "ionisation_energy_eV": 6.34, "electron_affinity_eV": 0.39, "ionisation_energy_hse06_eV": 7.05, "electron_affinity_hse06_eV": -0.06, "tensile_surface_stress_averaged_over_directions_N_per_m": -0.1, "outer_atoms_move_out_from_slab_middle_A": {"H": 0.15}}, "structure": {"cell": {"a": 17.01, "b": 9.178, "c": 7.678, "beta": 112.79}, "sites": [["Li", "8f", 0.0707, 0.1923, 0.1695], ["C", "4e", 0, 0.4586, 0.25], ["C", "8f", 0.2455, 0.3312, 0.2362], ["O", "4e", 0, 0.3219, 0.25], ["O", "8f", 0.0042, 0.1755, 0.9093], ["O", "8f", 0.0771, 0.0121, 0.3059], ["O", "8f", 0.176, 0.2907, 0.243], ["N", "8f", 0.0639, 0.4646, 0.7306], ["N", "8f", 0.1796, 0.209, 0.6285], ["N", "8f", 0.247, 0.4159, 0.0949], ["H", "8f", 0.0522, 0.3593, 0.6865], ["H", "8f", 0.1043, 0.4753, 0.1912], ["H", "8f", 0.1248, 0.1588, 0.617], ["H", "8f", 0.1816, 0.2478, 0.5066], ["H", "8f", 0.1915, 0.433, 0.9839], ["H", "8f", 0.1967, 0.0496, 0.9073], ["S", "4e", 0, 0.9194, 0.25]], "relaxed_in": "r²SCAN+rVV10", "starting_structure": "a calculated one from the Materials Project", "slab": {"atoms": 186, "thickness_A": 21.2, "surface_cell": {"a": 9.18, "b": 9.66, "gamma": 118.3}}}, "ground_state": {"method": "r²SCAN+rVV10", "program": "dft", "energy_above_hull_meV_per_atom": 2, "magnetic_order": "none"}, "notes_on_the_results": {"notes": ["The cut breaks 2.6 Li–O (1.88 Å) bonds per nm², besides 2.6 H···N (2.30 Å) and 2.6 H···O (2.03 Å) hydrogen bonds, for the two new faces together."]}, "run_times": {"this_property": ["The learned potential PET-OMat, first guess at the structure, which DFT may not use (62 atoms): 18 s on 4 vCPUs (AMD EPYC).", "The learned potential PET-OMat, screening and relaxations of candidate slabs, 4 runs: from 6.5 min (at most 128 atoms, 1 face) to 31 min (at most 200 atoms, 7 faces) on 16 vCPUs, summing to 58 min.", "r²SCAN+rVV10 relaxation in a fixed cell, 6 runs (cell with vacuum): from 36 s (124 atoms, 6 k-points, 9 steps) to 3.9 min (124 atoms, 4 k-points, 17 steps) on 16 vCPUs, summing to 10 min.", "r²SCAN+rVV10 single point, 13 runs: from 7 s (62 atoms, 30 k-points) to 78 s (186 atoms, 6 k-points, cell with vacuum) on 16 vCPUs, summing to 8.0 min.", "r²SCAN+rVV10 single point with band energies, 5 runs: from 5 s (62 atoms, 16 k-points, bands at 1 k-point) to 2.0 min (186 atoms, 6 k-points, bands at 14 k-points, cell with vacuum) on 16 vCPUs, summing to 4.8 min.", "HSE06 single point, 4 runs: from 22 s (62 atoms, 12 k-points) to 2.1 min (124 atoms, 4 k-points, cell with vacuum) on 16 vCPUs (Intel Xeon), summing to 6.4 min.", "Together these used 23 vCPU-hours.", "These runs were for 3 cuts of its faces together."]}}